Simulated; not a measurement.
{"formula": "Tl3Pb2UTe6", "space_group": "C2/m", "property": "altermagnetism and spin splitting", "method": {"name": "r²SCAN+rVV10", "program": "dft", "known_error": "Its classing of a given order agreed with a second analysis for all 137 antiferromagnets in our tests, so it is as sure as the calculated order and structure."}, "notes": ["These values belong to the calculated collinear order, which may well not be the real one, and another order would have others.", "The values leave out spin–orbit coupling.", "The remaining notes are on the crystal's structure and ground state.", "A partly filled 5f shell has several states in r²SCAN, and a calculation can end in one that is up to 0.1 eV per atom above the lowest, with another gap and another ranking of the magnetic orders.", "The moments on uranium are the spins alone, without the orbital moment, which opposes the spin and is usually as large or larger. The real moments on uranium, and their order, may be quite different, or they may vanish.", "With moments on an open 5f shell, the gap in r²SCAN+rVV10 was typically one to two thirds of HSE06's in our tests, both without spin–orbit coupling, which may narrow them.", "r²SCAN+rVV10 can choose the wrong magnetic order, or give one to a crystal that really has none."], "caution": "The crystal's structure or ground state is in some doubt; see the notes after the results.", "values": {"is_altermagnet": false, "largest_spin_moment_within_a_sphere_μB": 1.79}, "structure": {"cell": {"a": 7.933, "b": 13.613, "c": 8.252, "beta": 108.35}, "sites": [["Tl", "2a", 0, 0, 0], ["Tl", "4g", 0, 0.3269, 0], ["Pb", "4h", 0, 0.1652, 0.5], ["U", "2d", 0, 0.5, 0.5], ["Te", "4i", 0.2678, 0, 0.7299], ["Te", "8j", 0.2283, 0.3441, 0.7198]], "relaxed_in": "r²SCAN+rVV10", "starting_structure": "a calculated one from the Alexandria database"}, "ground_state": {"method": "r²SCAN+rVV10", "program": "dft", "energy_above_hull_meV_per_atom": 0, "magnetic_order": "antiferromagnetic"}, "notes_on_the_results": {"notes": ["In the calculated order, spins are parallel out to 7.93 Å, and opposed in all of the U–U pairs at 8.25 Å and in all at 9.48 Å. The real crystal's pattern can be another.", "It isn't an altermagnet, since a translation takes one spin's atoms to the other's, which makes the two spins' bands the same at every k-point. None of the orders that were searched is one.", "The remaining notes are on the crystal's structure and ground state.", "The ground state's band edges weren't searched for again with spin–orbit coupling, so its gap with that may be too wide."]}}